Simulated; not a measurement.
{"formula": "InAsS3", "space_group": "Pnma", "property": "point defect", "of": {"defect": "S on In's site"}, "method": {"name": "DD-RSH-CAM supercell at one k-point, with the atoms held where r²SCAN+rVV10 left them after a search in PBEsol, and corrected for its size", "program": "VASP 6.6.1, with our DFT code for the band gap and the permittivities, and pydefect 0.10.1 for the correction"}, "notes": ["Charges from +3 to −1 were calculated, in a supercell of 60 atoms whose images lie 9.5 Å apart. There, at one mean-value k-point, away from Γ, VASP relaxed 18 defect structures with PBEsol, and then, with r²SCAN+rVV10, the best at each charge that the defect held. A relaxation stops, often at its first step in the second functional, once it is predicted to gain under 4 meV more in the first or 8 meV in the second, and that gain is counted. One that runs out of steps may have up to 50 meV left. The size correction (after Kumagai and Oba) uses a static permittivity of 12 to 30 by axis.", "Only the nearest neighbours are listed, so longer bonds may be left out.", "The remaining notes are on the crystal's structure and ground state.", "The gap in r²SCAN+rVV10 is typically 20 to 30% too narrow, by our tests."], "caution": "Some of these results are doubtful; see the notes after them.", "values": {"host_band_gap_eV": 1.87, "stable_charges": null, "transition_levels": [{"charges": "+1/-1", "above_valence_band_eV": null, "below_conduction_band_eV": null}]}, "structure": {"cell": {"a": 9.501, "b": 3.68, "c": 13.216}, "sites": [["In", "4c", 0.1467, 0.25, 0.0414], ["As", "4c", 0.0479, 0.25, 0.634], ["S", "4c", 0.0011, 0.25, 0.8794], ["S", "4c", 0.1583, 0.25, 0.4807], ["S", "4c", 0.3162, 0.25, 0.2001]], "relaxed_in": "r²SCAN+rVV10", "starting_structure": "a guess, made by putting other elements into another crystal's structure, and relaxing or resizing it with learned potentials"}, "ground_state": {"method": "r²SCAN+rVV10", "program": "our DFT code", "energy_above_hull_meV_per_atom": 43, "magnetic_order": "none"}, "notes_on_the_results": {"notes": ["VASP then ran DD-RSH-CAM on two of the defect's structures and on the perfect cell, with the atoms held. Those are the states that were stable in r²SCAN or might become so, and the hybrid hasn't tested any other charge. The valence-band top is the perfect cell's highest level, moved by r²SCAN's step from its k-point to the true top, and the gap of 1.9 eV is DD-RSH-CAM's by our DFT code. DD-RSH-CAM's share of exact exchange falls from 100% at short range to 13% at long range, which is the inverse of the crystal's electronic permittivity, and is half way between at 0.4 Å.", "As the Fermi level rises through the gap, the defect's charge seems to go from +1 to −1. (+1/−1) isn't settled: at a charge of 0, the search for a trapped electron found only one that has at most a quarter of its orbital on any one atom, and whose depth this method can't give. Whatever that state's energy, the charges +1 and −1 cross 1.28 eV above the valence-band top and 0.59 eV below the conduction-band bottom, so the donor level is at least that deep. The charge of −1 may not be stable at all, since the state at a charge of 0 may lie lower.", "Counting from the valence-band top, the study from r²SCAN+rVV10's energies, in HSE06's gap of 1.7 eV, has (+1/−1) unsettled at 1.17 eV.", "At a charge of +1, it has 4 S at 2.11 to 2.80 Å, where In had 6 S at 2.54 to 2.73 Å (of which 2 S are now 3.02 to 3.05 Å away), and lies 0.4 Å off the site. At a charge of −1, it has 2 S at 2.06 to 2.10 Å, where In had 6 S at 2.54 to 2.73 Å (of which 4 S are now 2.99 to 3.08 Å away), and lies 0.6 Å off the site.", "At a charge of +1, DD-RSH-CAM leaves a force of 0.7 eV/Å, net of any in the perfect cell, on an atom, so that state might gain up to some tenths of an eV by relaxing.", "The remaining notes are on the crystal's structure and ground state.", "An estimate puts this formula's other structure higher. It rests on a stored DFT result in our DFT code's r²SCAN, shifted by a fit to the scale of our DFT code's r²SCAN+rVV10. Only the shift depends on a structure that a learned potential relaxed."], "on_the_method": {"known_error": "This sort of defect wasn't checked systematically, but donors' levels deeper than 0.1 eV were 0.4 eV from measured ones on average, and anion vacancies' 0.2 eV."}}, "run_times": {"this_property": ["Our DFT code, r²SCAN DFPT permittivity and Born charges with their ground state (20 atoms, 60 k-points, further k-points of its own for the field's response): 2.1 min on 16 vCPUs (AMD EPYC).", "Our DFT code, RPA@r²SCAN dielectric matrix at one q-point with its ground state (20 atoms, 3 k-points, 1,928 empty bands, 150 eV screening cutoff): 1.9 min on 16 vCPUs (Intel Xeon).", "Our DFT code, DD-RSH-CAM single point (20 atoms, 32 k-points): 93 s on 32 vCPUs (AMD EPYC).", "Our DFT code, DD-RSH-CAM's screened stand-in single point with band energies (20 atoms, 32 k-points, bands at 4 k-points): 1.7 min on 32 vCPUs (AMD EPYC).", "Our DFT code, r²SCAN single point, 2 runs (20 atoms): 17 s (20 k-points) and 25 s (84 k-points) on 4 vCPUs (AMD EPYC).", "Our DFT code, r²SCAN single point with band energies (20 atoms, 20 k-points, bands at 68 k-points): 10 s on 16 vCPUs (AMD EPYC).", "Our DFT code, r²SCAN single point with band energies, 3 runs (20 atoms, 20 k-points): from 14 s (bands at 7 k-points) to 28 s (bands at 18 k-points) on 4 vCPUs (AMD EPYC), summing to 58 s.", "Our DFT code, HSE06 single point with band energies (20 atoms, 32 k-points, bands at 3 k-points): 3.2 min on 32 vCPUs (Intel Xeon).", "Our DFT code, r²SCAN single point with band energies (20 atoms, 48 k-points, bands at 4 k-points): 23 s on 4 vCPUs (Intel Xeon).", "Our DFT code, r²SCAN DFPT Γ-point phonons, permittivity and Born charges with their ground state (20 atoms, 60 k-points, further k-points of its own for the field's response): 4.6 min on 16 vCPUs (Intel Xeon).", "pydefect, finite-size charge corrections, 22 runs: 2 to 4 s each on 4 vCPUs, summing to 55 s.", "Its runs, timed or not, include those on the perfect crystal, and the semilocal search for the defect's structures."]}}